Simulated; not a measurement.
{"formula": "FePtInO6", "space_group": "P4_2nm", "property": "electronic permittivity and Born charges", "method": {"name": "HSE06 perturbation theory, with the ions held, on the structure from r²SCAN+U (U = 2.5 eV on Fe), in its magnetic order", "program": "dft", "known_error": "In our tests of HSE06 on 15 magnetic insulators, beside four in which it gave no value or didn't finish, the electronic permittivity was typically 6% from the measured one, and no crystal's mean error was much over 10%, except in two compounds of Eu, whose values were 20 and 51% too high, but no tested crystal had a moment on a 4d or 5d metal."}, "notes": ["The indices and the reflectance, at normal incidence, hold well below the gap and above the vibrations, and the polarisability is by Clausius and Mossotti's relation. A single permittivity is a mean over directions, and the single index and the reflectance follow from the mean electronic permittivity. The principal indices are listed lowest first, and the birefringence is their spread.", "Tensors have x along a and y in the plane of a and b, and a Born tensor is that of the atom at its site's listed position, with a row for each direction of the field. An element's sites are numbered in the structure's order.", "The structure's stability wasn't tested in HSE06.", "The values leave out spin–orbit coupling.", "The remaining notes are on the crystal's structure and ground state.", "The magnetic orders were compared without spin–orbit coupling, which is strong on Pt, and can change which is lowest.", "r²SCAN+U can choose the wrong magnetic order, or give one to a crystal that really has none."], "caution": "Some of these results are doubtful; see the notes after them.", "structure": {"cell": {"a": 4.652, "c": 9.524}, "sites": [["Fe", "2a", 0, 0, 0], ["Pt", "2a", 0, 0, 0.3323], ["In", "2a", 0, 0, 0.6646], ["O", "4c", 0.1818, 0.1818, 0.1676], ["O", "4c", 0.1998, 0.1998, 0.4866], ["O", "4c", 0.2098, 0.2098, 0.8384]], "relaxed_in": "r²SCAN+U (U = 2.5 eV on Fe)", "starting_structure": "a calculated one from the Alexandria database"}, "values": {"electronic_permittivity": 13.0, "refractive_index": 3.61, "principal_refractive_indices": [3.445, 3.683, 3.683], "birefringence": 0.237, "reflectance_below_the_gap": 0.32, "electronic_polarisability_Å3_per_formula_unit": 19.7, "electronic_permittivity_tensor": [[13.6, 0, 0], [0, 13.6, 0], [0, 0, 11.9]], "born_charges_e": [{"site": "Fe", "mean": 6.22, "tensor": [[6.49, -1.08, 0], [-1.08, 6.49, 0], [0, 0, 5.69]]}, {"site": "Pt", "mean": 8.08, "tensor": [[7.73, -1.01, 0], [-1.01, 7.73, 0], [0, 0, 8.76]]}, {"site": "In", "mean": 4.45, "tensor": [[4.36, 0.22, 0], [0.22, 4.36, 0], [0, 0, 4.64]]}, {"site": "O1", "mean": -2.92, "tensor": [[-2.27, -0.44, 0.28], [-0.44, -2.27, 0.28], [0.68, 0.68, -4.24]]}, {"site": "O2", "mean": -3.07, "tensor": [[-3.08, -1.26, -1.67], [-1.26, -3.08, -1.67], [-1.01, -1.01, -3.04]]}, {"site": "O3", "mean": -3.38, "tensor": [[-3.94, -2.1, 0.14], [-2.1, -3.94, 0.14], [-0.24, -0.24, -2.27]]}]}, "ground_state": {"method": "r²SCAN+U", "program": "dft", "energy_above_hull_meV_per_atom": 189, "magnetic_order": "antiferromagnetic"}, "notes_on_the_results": {"notes": ["Where the gap without exact exchange is narrow or closed, as it is here, HSE06's electronic permittivity can be far off.", "The remaining notes are on the crystal's structure and ground state.", "The ground state's band edges weren't searched for again with spin–orbit coupling, so its gap with that may be too wide.", "The crystal has moments on Pt, which has no U, and in our tests on such compounds so narrow a gap in r²SCAN+U was typically a seventh of HSE06's."]}, "run_times": {"this_property": ["HSE06 single point (36 atoms, 32 k-points, spin-polarised): 21 min on 16 vCPUs (Intel Xeon).", "HSE06 DFPT permittivity and Born charges with their ground state (36 atoms, 32 k-points, further k-points of its own for the field's response, spin-polarised): 23 min on 32 vCPUs (Intel Xeon).", "Together these used 18 vCPU-hours."]}}